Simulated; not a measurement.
{"formula": "SrPbCdO2Br2", "space_group": "Cm", "property": "lattice thermal conductivity", "of": {"temperature_K": 600}, "method": {"name": "the phonons' Boltzmann equation with three-phonon, four-phonon and isotope scattering, and wave-like tunnelling between branches, on forces from r²SCAN", "program": "The DFT code, phono3py 4.13 and FourPhonon 1.3, with our own scripts for the force constants", "known_error": "In our tests near 300 K, some in PBEsol, crystals that were too anharmonic for this method or had imaginary modes came out at 0.3 to 4 times the measured value."}, "notes": ["The crystal is taken as perfectly ordered, and any mixing of its elements on one kind of site, as in a solid solution, would usually lower the conductivity, and greatly if their masses differ widely.", "Wavevectors q are in the reciprocal axes of the conventional cell.", "The vibrations are calculated without spin–orbit coupling, which can shift them with such heavy atoms.", "The remaining notes are on the crystal's structure and ground state.", "The gap in r²SCAN is typically 20 to 30% too narrow, by our tests.", "With spin–orbit coupling a gap in r²SCAN is usually too narrow, so it needn't be nearer the real one than the gap without."], "caution": "Some of these results are doubtful; see the notes after them.", "values": {"conductivity_W_per_m_K": null}, "structure": {"cell": {"a": 12.333, "b": 3.977, "c": 7.839, "beta": 122.19}, "sites": [["Sr", "2a", 0, 0, 0], ["Pb", "2a", 0.3858, 0, 0.5397], ["Cd", "2a", 0.1883, 0, 0.7487], ["O", "2a", 0.0013, 0, 0.6858], ["O", "2a", 0.3778, 0, 0.8226], ["Br", "2a", 0.6084, 0, 0.3999], ["Br", "2a", 0.7472, 0, 0.0646]], "relaxed_in": "r²SCAN", "starting_structure": "a calculated one from the Open Quantum Materials Database"}, "ground_state": {"method": "r²SCAN", "program": "dft", "energy_above_hull_meV_per_atom": 0, "magnetic_order": "none"}, "notes_on_the_results": {"notes": ["The conductivity isn't settled, since at 600 K the calculated widths of its phonons are on average 8.1% of their frequencies, and we trust this perturbation theory only up to 8%. Without four-phonon scattering, whose calculated rates are unsure once they are so high, the mean width would be 4.3%. The fitted force constants give no imaginary phonon.", "The solution itself came to 0.70 W/(m K), as a mean over directions. That and the figures below may be far off, and count as no values. In our tests, crystals that were too anharmonic mostly came out at 0.4 to 0.9 times their measured conductivities, but CuI at 4 times. The force constants were fitted to the forces in 206 randomly displaced supercells, with Born charges found by perturbation theory with r²SCAN.", "By direction, the solution came to 0.82 W/(m K) along a, 0.88 along b and 0.57 along c, and its principal values are 0.40, 0.82 and 0.88. The lowest lies 7° from the normal to a and b.", "The heat capacity is 1.74 MJ/(m³ K). In displacements as large as classical thermal motion's, the cubic forces are 28% of the harmonic ones. The strongest bonds set that figure, which says little of a loosely held atom. Over all the modes, most of which carry little heat, the phonons' widths are on average 8.1% of their frequencies, and would be 4.3% without four-phonon scattering. Four-phonon collisions make 25% of the scattering of those that carry the heat.", "Half of the heat is carried by phonons below 37 cm⁻¹, and nine tenths below 337, in a spectrum that reaches 558 and whose widest gap runs from 183 to 267. Half is carried by free paths of over 5.1 nm, in modes that hold 1.6% of the heat capacity. Half is carried by phonons that are faster than 1.6 km/s, and half by those that live longer than 3.3 ps. These medians follow whichever modes still carry the heat, so more scattering can raise them. Those figures are of the mean over directions. In the worst one, half of the heat is carried by modes that hold 0.28% of the heat capacity, and the carriers' velocities have a median component that way of 1.2 km/s, and their lifetimes a median of 5.8 ps. In the best, those are 2.1%, 1.1 km/s and 2.4 ps.", "By frequency, in steps of 50 cm⁻¹ from zero, the shares of the heat are 64, 15, 5, 1, 0, 2, 3, 2 and 2%, with 5% above 450. By branch, counted from the lowest at each wavevector, the first 6 carry 20, 24, 26, 2, 1 and 2%, and the other 15 together 25%.", "These are the 8 modes with the largest shares of the heat on this mesh of 1,710 wavevectors, each with its number of equivalent wavevectors, its frequency, speed and lifetime, and their joint share: branch 3 at q = (1/5, 1/19, −1/9), ×4, 25 cm⁻¹, 3.4 km/s, 9.4 ps, 2.0%; branch 3 at q = (1/5, 0, −1/9), ×2, 22 cm⁻¹, 3.7 km/s, 12 ps, 1.9%; branch 1 at q = (0, 0, 1/9), ×2, 9 cm⁻¹, 1.6 km/s, 67 ps, 1.8%; branch 3 at q = (0, 1/19, 0), ×2, 15 cm⁻¹, 3.2 km/s, 20 ps, 1.7%; branch 1 at q = (0, 1/19, 1/9), ×4, 10 cm⁻¹, 1.6 km/s, 34 ps, 1.6%; branch 3 at q = (1/5, 0, 0), ×2, 21 cm⁻¹, 3.4 km/s, 11 ps, 1.4%; branch 2 at q = (0, 1/19, 1/9), ×4, 13 cm⁻¹, 1.6 km/s, 31 ps, 1.4%; branch 3 at q = (1/5, 1/19, 0), ×4, 25 cm⁻¹, 3.1 km/s, 7.2 ps, 1.3%. The modes nearest Γ also stand for the longer waves that the mesh misses, so their shares, and those of the lowest frequencies, depend on the mesh. The four-phonon rates are sampled at random, so the lifetime and share of a mode that is scattered mostly that way can be far off.", "It would be 38% higher without four-phonon scattering, the same with one isotope of each element, and 1% lower by relaxation times, which treat every collision as resisting the flow. Tunnelling between modes gives 25% of it, or 0.17 W/(m K), which is left out of the shares of the heat above. Our own correction for the longest sound waves, which phono3py's mesh samples poorly, gives 7% of the conductivity. In grains of 100 nm, whose walls scatter every phonon, it is 0.64 W/(m K), or 91% as much. That includes 0.17 W/(m K) of tunnelling, which was calculated again with the walls' scattering added to the modes' widths. Of the heat in those grains, tunnelling aside, half is carried below 41 cm⁻¹ and nine tenths below 348, and the lowest three branches carry 66%. With tunnelling, the conductivity within such a grain is 0.75 W/(m K) along a, 0.82 along b and 0.50 along c. Tunnelling isn't calculated again for the mean values without four-phonon scattering and with one isotope of each element, but is held at 0.17 W/(m K).", "By the fitted force constants, the lowest optical mode at Γ is 59 cm⁻¹, moving the atoms mostly along b, with 54% of its kinetic energy on Pb, 31% on Cd and 15% on Br; and the lowest mode of the waves that double the cell, at q = (0, 0, 1/2), is 28 cm⁻¹, moving the atoms mostly along a, with 45% of its kinetic energy on Pb, 21% on Cd, 15% on Sr and 14% on Br. Under 40 cm⁻¹ the fit can be off by tens of cm⁻¹, and can hide a weak instability. A mode can be low because its atoms are heavy, so these shares needn't show which atom is held most loosely.", "At 600 K its phonons are strongly damped. Heat then also shifts their frequencies, which is left out, and can change the value by a third or more.", "A separate calculation of its harmonic spectrum, by frozen waves, found no imaginary mode at its own wavevectors."]}, "run_times": {"this_property": ["Drawing of randomly displaced supercells: 1 s on 4 vCPUs (Intel Xeon).", "r²SCAN single point, 208 runs: from 8 s (21 atoms, 4 k-points) to 70 s (35 atoms, 2×2×2 k-mesh) on 4 vCPUs (Intel Xeon), summing to 77 min.", "r²SCAN single point, 2 runs (35 atoms, 12 k-points): 11 to 17 s each on 16 vCPUs (Intel Xeon).", "r²SCAN DFPT permittivity and Born charges with their ground state (7 atoms, 60 k-points, further k-points of its own for the field's response): 10 s on 16 vCPUs (Intel Xeon).", "phono3py and FourPhonon, phonon Boltzmann transport with three-phonon scattering and randomly sampled four-phonon processes, after a fit of force constants to given forces (7 atoms, 1,710 three-phonon q-points): 7.1 min on 16 vCPUs (AMD EPYC).", "Together these used 7.2 vCPU-hours."]}}